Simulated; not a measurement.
{"formula": "YAlO3", "space_group": "Pnma", "property": "point defect", "of": {"defect": "Mg on Y's site"}, "method": {"name": "r²SCAN supercell at one k-point, searched from several starting structures in PBEsol, corrected for its size, and set against HSE06's band edges, with the energies of the states that are stable or nearly so from a larger supercell of 200 atoms", "program": "VASP 6.6.1, with our DFT code for the band edges and the permittivity, and pydefect 0.10.1 for the correction", "known_error": "Twenty-four acceptors' levels were 0.26 eV from measured ones on average, and mostly too deep, and localised holes were up to 0.8 eV too deep; formation energies were 0.5 eV off for Schottky and Frenkel pairs, nearly all in halides, and a like calculation of neutral oxygen vacancies was 0.8 eV off; those tests had no larger supercell, with which 21 acceptors' error fell from 0.22 to 0.16 eV."}, "notes": ["Charges from +1 to −1 were calculated, in a supercell of 80 atoms whose images lie 10.4 Å apart. There, at one mean-value k-point, away from Γ, VASP relaxed 22 defect structures with PBEsol, and then, with r²SCAN, the best at each charge that the defect held. A relaxation stops, often at its first step in the second functional, once it is predicted to gain under 4 meV more in the first or 8 meV in the second, and that gain is counted. One that runs out of steps may have up to 50 meV left. The size correction (after Kumagai and Oba) uses a static permittivity of 16.2 to 17.6 by axis.", "The remaining notes are on the crystal's structure and ground state.", "The gap in r²SCAN is typically 20 to 30% too narrow, by our tests."], "caution": "Some of these results are doubtful; see the notes after them.", "values": {"host_band_gap_eV": 7.36, "stable_charges": [1, 0, -1], "transition_levels": [{"charges": "+1/0", "above_valence_band_eV": null, "below_conduction_band_eV": null}, {"charges": "0/-1", "above_valence_band_eV": 1.12, "below_conduction_band_eV": 6.24, "kind": "hole localised at the defect"}], "formation_energy_with_fermi_level_at_valence_band_top_eV": {"+1": 1.9, "0": 2.35, "-1": 3.47}, "formation_energy_with_fermi_level_in_mid_gap_eV": -0.21, "growth_for_these_energies": {"favours_the_defect": "most", "chemical_potentials_from_elements_at_0_K_eV": {"Mg": -4.85, "Y": -8.05}, "in_equilibrium_with": ["O₂ gas at 1000 K and 1 bar", "solid Y₃Al₅O₁₂ from the Materials Project", "solid MgO from the Materials Project"]}, "unpaired_electrons": {"+1": 0, "0": 1, "-1": 0}, "capture_of_a_carrier": {"charge_before": 0, "captures": "electron", "zero_phonon_line_eV": 6.24, "relaxation_energy_eV": 1.29, "mean_phonon_energy_meV": 61, "huang_rhys_factor": 21.2, "classical_barrier_to_nonradiative_capture_eV": 4.74, "emission_peak_if_radiative_eV": 4.95, "emission_width_at_300_K_eV": 0.73}}, "structure": {"cell": {"a": 5.326, "b": 7.378, "c": 5.18}, "sites": [["Y", "4c", 0.0528, 0.25, 0.4879], ["Al", "4a", 0, 0, 0], ["O", "4c", 0.4783, 0.25, 0.584], ["O", "8d", 0.2066, 0.5443, 0.7063]], "relaxed_in": "r²SCAN", "starting_structure": "a calculated one from the Materials Project"}, "ground_state": {"method": "r²SCAN", "program": "our DFT code", "energy_above_hull_meV_per_atom": 0, "magnetic_order": "none"}, "notes_on_the_results": {"notes": ["Aligned by the mean electrostatic potential, HSE06's valence-band top lies 0.82 eV below r²SCAN's, and its conduction-band bottom 0.28 eV above r²SCAN's, whose gap is 6.27 eV with the supercell's settings. Unless it is said below, a deep level stays put while those edges move, so its depth changes by that edge's shift.", "With r²SCAN, VASP also relaxed the states that are stable or nearly so in a larger supercell, of 200 atoms whose images lie 13.8 Å apart, and corrected them likewise. That changed their energies by −0.08 eV at +1, 0.00 eV at 0 with the hole trapped and 0.00 eV at −1. The results include those changes, while the structures, the relaxation that follows a capture and any other state's energy are the first cell's. Counting from the valence-band top, the first cell alone gave (+1/0) unsettled at 0.38 eV; (0/−1) at 1.12 eV.", "The level (+1/0) isn't settled, since if the localised hole comes out too deep, it comes out too near the valence band. The crossing (+1/−1) doesn't depend on that, and lies 0.79 eV above the valence-band top. At the level (0/−1) the hole is localised on a single O (one with 2 Al, 1 Mg and 2 Y neighbours). Its energy is taken from the orbital that it empties, in the distorted cell with that orbital filled, since r²SCAN would spread it out, and moves with the valence-band top from r²SCAN to HSE06.", "At a charge of −1, it has 7 O at 2.09 to 2.69 Å, where Y had 8 O at 2.25 to 2.58 Å (of which 1 O is now 2.67 Å away). At a charge of +1, it has 6 O at 2.06 to 2.42 Å, where Y had 8 O at 2.25 to 2.58 Å (of which 2 O are now 2.75 to 3.00 Å away), and lies 0.4 Å off the site, and one O atom has moved 1.1 Å off its site, and two O have formed a bond of 1.54 Å. At a charge of 0 the defect has the localised hole. 71% of its orbital is on one O, with 6% on another O nearby. The first O's 2 bonds to Al, of 1.91 Å, lengthen by 0.05 Å, its bond to Mg, of 2.18 Å, lengthens by 0.67 Å, and its 2 bonds to Y, of 2.46 to 2.57 Å, lengthen by 0.02 Å. The O moves 0.28 Å relative to those neighbours.", "At a charge of 0 the defect can capture an electron from the conduction-band bottom, which frees 6.24 eV. The atoms then move, by 3.0 amu^½ Å in mass-weighted distance, and give 1.29 eV to phonons, so the emission peaks at 4.95 eV. Of that relaxation, 0.40 eV is the correction for the cell's size, mostly for the ions' polarisation beyond it. The motion and its forces are only those within the cell. By the forces that set off that motion, the phonons' mean energy is 61 meV, and so the Huang–Rhys factor is 21. That makes the band 0.66 eV wide at half its height in the cold, and 0.73 eV at 300 K. The two states' parabolas cross 4.7 eV up, which is the classical barrier to capture without light. Any error in HSE06's gap passes into these energies. Stiff modes rule the phonons' mean energy, so the Huang–Rhys factor is a lower bound. The electron is taken from its band's edge, though by this method it first traps itself in this crystal, by 0.43 eV, which would lower the zero-phonon line by as much. In our tests in GaN, this method's emission peaks were 0.15 to 0.9 eV too low.", "By this method a hole also traps itself in the perfect crystal, by 0.49 eV, so no more than the rest of its depth binds it to the defect.", "These numbers aren't settled, and are only for information. Counted from the valence-band top, the runs put the level (+1/0) at 0.45 eV.", "O₂ is taken as no richer than at 1000 K and 1 bar, and all else is at 0 K. With the Fermi level less than 3.89 eV below the conduction-band bottom its energy is below zero, so it would form until it had pushed the Fermi level back.", "The charge 0 may not be stable, since its hole moves with a band edge that may lie far beyond HSE06's. This Mg has no valence electron left to give once the defect's charge is −1, so at +1 the further holes are on the host's atoms. Only the nearest neighbours are listed, so longer bonds may be left out. HSE06 often makes so wide a gap too narrow, by a few tenths of an eV or, in the widest, by over 2 eV, so levels may lie further from one edge or both than is given, and one just inside the true gap may be missed. The edges' error also passes into the formation energies of charged states, and of those with a shallow or localised carrier."]}, "run_times": {"this_property": ["Our DFT code, r²SCAN single point (20 atoms, 54 k-points): 7 s on 4 vCPUs (Intel Xeon 6975P-C).", "Our DFT code, HSE06 single point with band energies (20 atoms, 24 k-points, bands at 6 k-points): 25 s on 16 vCPUs (Intel Xeon 6975P-C).", "Our DFT code, r²SCAN single point with band energies (20 atoms, 96 k-points, bands at 4 k-points): 18 s on 4 vCPUs (Intel Xeon Platinum 8488C).", "Our DFT code, r²SCAN DFPT Γ-point phonons, permittivity and Born charges with their ground state (20 atoms, 54 k-points, further k-points of its own for the field's response): 4 s on one H100 GPU.", "pydefect, finite-size charge corrections, 33 runs: 2 to 5 s each on 4 vCPUs, summing to 80 s.", "Its runs, timed or not, include those on the perfect crystal, and any on an element, but not those behind its hull of competing phases."]}}